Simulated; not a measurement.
{"formula": "Ba2SrY2Cu2PtO10", "space_group": "C2/m", "property": "refractive index and optical absorption", "method": {"name": "r²SCAN by independent particles, moved to HSE06's gap, without excitons, local fields, phonons or spin–orbit coupling", "program": "dft", "known_error": "We have no test on magnets, and in our tests on 54 other crystals with direct gaps over 1.2 eV, it missed the refractive index measured below the gap by 3% on average."}, "notes": ["The onsets share the error of HSE06's gap. In our tests on nine magnetic oxides of copper, HSE06's gap was always wider than the measured one, by 1.4 eV on average.", "The remaining notes are on the crystal's structure and ground state.", "r²SCAN can choose the wrong magnetic order, or give one to a crystal that really has none."], "caution": "Some of these results are doubtful; see the notes after them.", "structure": {"cell": {"a": 12.426, "b": 5.737, "c": 7.34, "beta": 105.43}, "sites": [["Ba", "4i", 0.1502, 0, 0.5282], ["Sr", "2a", 0, 0, 0], ["Y", "4i", 0.3099, 0, 0.1253], ["Cu", "4i", 0.4148, 0, 0.8053], ["Pt", "2d", 0, 0.5, 0.5], ["O", "4i", 0.3332, 0, 0.4518], ["O", "8j", 0.0187, 0.2754, 0.7211], ["O", "8j", 0.1755, 0.2637, 0.1205]], "relaxed_in": "r²SCAN", "starting_structure": "a calculated one from the Materials Project"}, "values": {"refractive_index_at_long_wavelengths": 2.03, "electronic_permittivity": 4.13, "refractive_index_at_589_nm": 2.08, "refractive_index_at_589_nm_by_polarisation": {"at 45° from c": 2.03, "along b": 2.04, "at 29° from a": 2.16}, "birefringence_at_long_wavelengths": 0.106, "birefringence_at_589_nm": 0.126, "abbe_number": 30, "onset_of_direct_absorption_at_1_per_μm_eV": 3.68, "onset_above_band_gap_eV": 0.13, "onset_of_direct_absorption_at_10_per_μm_eV": 3.71, "direct_absorption_at_589_nm_per_μm": 0, "efficiency_of_an_ideal_solar_cell_0.5_μm_thick_by_direct_absorption_percent": 0.4}, "ground_state": {"method": "r²SCAN", "program": "dft", "energy_above_hull_meV_per_atom": 0, "magnetic_order": "antiferromagnetic"}, "notes_on_the_results": {"notes": ["Every transition is moved up by 2.04 eV, which makes the least direct gap 3.68 eV, as in HSE06. The band gap in HSE06 is 3.55 eV, and without phonons nothing is absorbed between the two.", "The transition across r²SCAN's least direct gap, at Γ, is weak: its Kane energy 2|p|²/m is 0.06 eV, as a mean over polarisations. No transition at that point up to 3.0 eV higher has a mean Kane energy of 1 eV. But absorption is strong just above that gap, so the transition across the least direct gap doesn't describe the edge.", "The polarisations' onsets lie close together: their spread, from where one reaches 1 per μm to where all do, is 0.02 eV.", "Up to 11 eV, the mean ε₂, smoothed, has peaks of 0.82 at 4.8 eV, 1.5 at 5.4 eV, 5.3 at 7.0 eV and 4.7 at 8.5 eV.", "The shift exceeds the gap that it corrects, so the strength of the absorption near the edge is uncertain. Where that absorption is strong, the index is uncertain too, even at long wavelengths. In a magnet one shift for all transitions is crude, and those within an ion's own shell, which colour many such crystals, are missing. If p, d or f levels of Pt form a band edge, spin–orbit coupling mixes them, which can brighten a weak or forbidden transition, though not one that parity forbids.", "The remaining notes are on the crystal's structure and ground state.", "Without a U, the gap in r²SCAN of a compound with moments on an open d shell can be several times too narrow."]}, "run_times": {"this_property": ["HSE06 single point with band energies (18 atoms, 30 k-points, bands at 5 k-points, spin-polarised): 98 s on 16 vCPUs (AMD EPYC).", "r²SCAN single point with independent-particle optics, 2 runs (18 atoms, 180 k-points, spin-polarised): 70 s (1 k-point for the optics, 56 empty bands) and 15 min (85 empty bands) on 16 vCPUs (AMD EPYC).", "Together these used 4.8 vCPU-hours."]}}